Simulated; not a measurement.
{"formula": "TiV6Mo5", "space_group": "Cmmm", "property": "magnetic ground state among collinear orders", "method": {"name": "r²SCAN", "program": "dft", "known_error": "On metals of V to Ni other than oxides and halides in our tests, it told rightly whether a magnet has a net moment or is an antiferromagnet in 82 of 96, made strong magnets' net moments 14% too large on average, and gave moments to 13 of 22 that have no magnetic order. Its competing phases and elements may have used any of our builds. Put on one zero, their energies agreed within 0.13 meV per atom in nine of ten, but about one magnetic run in fifty ended in another state."}, "notes": ["The moments are spins alone, and a site's is that within a sphere whose radius is about 0.4 of its atom's shortest bond.", "A label such as V1 counts that element's sites, in the structure's order.", "Moments that are too large can reverse the polarisation's sign, as they do in iron.", "In our tests r²SCAN made most magnetic metals' net moments too large, a few by over half. A weak moment can be several times too large, and even a large one may not be real."], "caution": "Some of these results are doubtful; see the notes after them.", "structure": {"cell": {"a": 4.329, "b": 13.03, "c": 6.132}, "sites": [["Ti", "2a", 0, 0, 0], ["V", "4l", 0, 0.5, 0.2561], ["V", "8n", 0, 0.1692, 0.2526], ["Mo", "2d", 0, 0, 0.5], ["Mo", "4i", 0, 0.3358, 0], ["Mo", "4j", 0, 0.3331, 0.5]], "relaxed_in": "r²SCAN", "starting_structure": "a calculated one from the Alexandria database"}, "values": {"magnetic_order": "ferromagnetic", "kind_of_order_is_decided_in_this_method": false, "net_moment_μB_per_formula_unit": 1.56, "magnetisation_T": 0.11, "site_moments_μB": {"Ti": 0.38, "V1": 0.39, "V2": 0.17, "Mo1": -0.13, "Mo2": -0.12, "Mo3": -0.09}, "spin_polarisation_at_fermi_level_percent": -11, "list_of_orders": [{"order": "spins opposed in none of the V1–V1 pairs at 2.99 Å and all of the Ti–V1 pairs at 6.71 Å (0.4 μB on only 1/3 of the V)", "energy_meV_per_magnetic_atom": -0.6}, {"order": "parallel spins", "energy_meV_per_magnetic_atom": 0}, {"order": "spins opposed in all of the V1–V1 pairs at 2.99 Å and none of the Ti–V1 pairs at 6.71 Å", "energy_meV_per_magnetic_atom": 2.4}]}, "ground_state": {"method": "r²SCAN", "program": "dft", "energy_above_hull_meV_per_atom": 24}, "notes_on_the_results": {"notes": ["By their coarse meshes of k-points, the list's energies can be several meV off.", "The polarisation is averaged over about 0.1 eV, and is negative since it favours the minority spin.", "The magnetic order is undecided, since the lowest states are too close to rank with confidence. One of them has opposed spins and no net moment, and the values are for another. DFT often gives a metal weak moments that the real one lacks, so this one's may not be real.", "This is the lowest state found from 37 collinear starts. The list's distances and energies, per magnetic atom, are from rougher runs with fewer k-points, on the structure relaxed from parallel spins. With the two compared states relaxed and with the full k-points, the best other state lies 3.5 meV per magnetic atom higher. The list leaves out the state without moments, which lies at +4.7. The atoms that count as magnetic here are all of the Ti and 1/3 of the V."]}}